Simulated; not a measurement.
{"material": "amorphous Hf₀.₆Si₀.₄O₂ on InP", "family": "amorphous insulators on silicon, germanium and other cubic channels", "design": {"channel": "InP", "host": "Hf", "guest": "Si", "share": 0.4, "nitrogen": 0}, "what": "one periodic stack of amorphous Hf₀.₆Si₀.₄O₂ and InP(001), with two interfaces", "formula": "Hf30In48O112P40Si20", "method": "A stack is periodic, with two abrupt interfaces on InP(001), and has no native oxide, interlayer, hydrogen or fixed charge. Both of the channel's faces end in In. The insulator has just enough extra anions to take the electrons of the faces' cut bonds. The insulator was melted and quenched between the faces by the learned potential PET-MAD, with every mass set to 25 u, under restraints that keep the channel whole, its back bonds free of anions, the anions apart and the film unpolarised. Then r²SCAN relaxed it for up to about eight steps at one k-point, with the channel's inner planes held, and lined up the two sides by the potentials at their atoms. The insulator's edges are medians over 6 cells of the glass alone, which PET-MAD quenched and r²SCAN relaxed. They are from PBE0 with 1/ε∞ of exact exchange, in one snapshot of PET-MAD's zero-point and 300 K vibrations. The channel's edges are HSE06's at r²SCAN's lattice, with the valence edge raised as spin–orbit coupling raises r²SCAN's. The code is our DFT code, but for the channel's lattice and spin–orbit shift and the glass's ε∞, which are VASP's.", "check_against_measurements": {"summary": "This method failed its check, against internal photoemission from one group on 12 channels and photoemission from seven groups on silicon. Between channels, a change in the insulator's conduction edge over the channel's valence edge was 0.68 eV off (root mean square), where 0.5 was allowed and predicting no change gives 0.70. A change of insulator was 0.69 eV off for electrons, against 0.64, and 0.87 for holes, against 0.92. Without silica, both were about twice as far off as predicting no change. Against internal photoemission, the conduction edges of insulators other than silica lay 0.5 eV too low on silicon, on average, and 0.5 eV too high on germanium. Barriers for holes were 0.7 eV too high on average, and Al₂O₃'s and HfO₂'s on silicon 0.9 to 2.3 eV too high. Nine of the alloy channels weren't compared, SiGe among them. The channel's gap, which the barrier for electrons subtracts, is unchecked, as are the density, the permittivity and the bonds.", "properties": {}}, "caveats": ["The potential feels no long-range field, and it sets where the ions near the interface end up, and so the interface's dipole. Melting eight pairs again in r²SCAN moved their mean barriers by up to 0.7 eV, and the standard errors leave that out.", "A stack has a gap if r²SCAN gives it over 0.3 eV at its one k-point. The others are averaged in, and the mean is unsound if they are the majority.", "By our own rule, a cell is partly crystallised if its cations' strongest Bragg peak is over half a perfect crystal's. Glassy ones have 0.15 to 0.4 of it, and some lie between.", "The hybrid's gaps of these glasses can miss those of real films by about 2 eV either way. Silica's is 9.9 eV against a measured 8.9 (Afanas'ev and Stesmans, 2000)."], "this_stack": {"electron_barrier_ev": 3.21, "hole_barrier_ev": 2.832, "r2scan_gap_at_one_k_point_ev": 1.766}, "mean_of_all_stacks": {"electron_barrier_ev": 3.292, "hole_barrier_ev": 2.752, "percent_with_a_gap": 100.0}, "partly_crystallised": false, "strongest_bragg_peak_of_the_cations": 0.249, "mean_atom_of_the_channel_faces": {"bonds_to_insulator_anions": 2.375, "bonds_to_insulator_cations": 0.25, "bonds_along_the_face": 0.0, "share_with_under_four_bonds": 0.062}, "largest_force_left_ev_angstrom": 0.05, "quench_ps": 13.8, "structure_from_learned_potential": {"lattice_angstrom": [[11.81, 0.0, 0.0], [0.0, 11.81, 0.0], [0.0, 0.0, 33.418]], "sites_fractional": [["In", 0.9953, 0.022, 0.4513], ["In", 0.2632, 0.2263, 0.4398], ["In", 0.0253, 0.5155, 0.4314], ["In", 0.2669, 0.778, 0.4341], ["In", 0.5023, 0.0272, 0.4482], ["In", 0.7541, 0.2605, 0.4445], ["In", 0.4887, 0.5066, 0.4403], ["In", 0.7839, 0.7739, 0.4432], ["P", 0.1418, 0.3665, 0.3981], ["P", 0.3888, 0.1211, 0.3923], ["P", 0.1179, 0.8933, 0.3998], ["P", 0.3866, 0.6397, 0.3927], ["P", 0.6237, 0.3785, 0.3993], ["P", 0.8762, 0.1317, 0.4003], ["P", 0.6371, 0.8886, 0.4041], ["P", 0.88, 0.63, 0.3959], ["In", 0.0031, 0.2506, 0.3544], ["In", 0.2498, 0.9999, 0.3528], ["In", 0.0081, 0.7585, 0.3534], ["In", 0.2584, 0.5066, 0.3534], ["In", 0.5075, 0.2564, 0.3521], ["In", 0.7541, 0.0049, 0.3548], ["In", 0.5169, 0.7649, 0.354], ["In", 0.7491, 0.5006, 0.3539], ["P", 0.125, 0.125, 0.3092], ["P", 0.375, 0.375, 0.3092], ["P", 0.125, 0.625, 0.3092], ["P", 0.375, 0.875, 0.3092], ["P", 0.625, 0.125, 0.3092], ["P", 0.875, 0.375, 0.3092], ["P", 0.625, 0.625, 0.3092], ["P", 0.875, 0.875, 0.3092], ["In", 0.0, 0.0, 0.265], ["In", 0.25, 0.25, 0.265], ["In", 0.0, 0.5, 0.265], ["In", 0.25, 0.75, 0.265], ["In", 0.5, 0.0, 0.265], ["In", 0.75, 0.25, 0.265], ["In", 0.5, 0.5, 0.265], ["In", 0.75, 0.75, 0.265], ["P", 0.125, 0.375, 0.2209], ["P", 0.375, 0.125, 0.2209], ["P", 0.125, 0.875, 0.2209], ["P", 0.375, 0.625, 0.2209], ["P", 0.625, 0.375, 0.2209], ["P", 0.875, 0.125, 0.2209], ["P", 0.625, 0.875, 0.2209], ["P", 0.875, 0.625, 0.2209], ["In", 0.0, 0.25, 0.1767], ["In", 0.25, 0.0, 0.1767], ["In", 0.0, 0.75, 0.1767], ["In", 0.25, 0.5, 0.1767], ["In", 0.5, 0.25, 0.1767], ["In", 0.75, 0.0, 0.1767], ["In", 0.5, 0.75, 0.1767], ["In", 0.75, 0.5, 0.1767], ["P", 0.125, 0.125, 0.1325], ["P", 0.375, 0.375, 0.1325], ["P", 0.125, 0.625, 0.1325], ["P", 0.375, 0.875, 0.1325], ["P", 0.625, 0.125, 0.1325], ["P", 0.875, 0.375, 0.1325], ["P", 0.625, 0.625, 0.1325], ["P", 0.875, 0.875, 0.1325], ["In", 0.9991, 0.0003, 0.0908], ["In", 0.2497, 0.2515, 0.0888], ["In", 0.002, 0.5009, 0.0891], ["In", 0.2511, 0.7487, 0.0857], ["In", 0.4971, 0.0003, 0.0875], ["In", 0.7488, 0.2526, 0.0891], ["In", 0.5005, 0.4976, 0.0871], ["In", 0.7479, 0.7517, 0.0898], ["P", 0.1247, 0.3756, 0.0444], ["P", 0.3795, 0.1346, 0.0441], ["P", 0.1219, 0.8841, 0.0448], ["P", 0.3779, 0.6206, 0.0399], ["P", 0.626, 0.3698, 0.0421], ["P", 0.8774, 0.1263, 0.0483], ["P", 0.6228, 0.8718, 0.0448], ["P", 0.8794, 0.6323, 0.0478], ["In", 0.0052, 0.2409, 0.0027], ["In", 0.2446, 0.0194, 0.0026], ["In", 0.9766, 0.7831, 0.0033], ["In", 0.2757, 0.4669, 0.0002], ["In", 0.514, 0.2344, 0.9948], ["In", 0.7462, 0.0098, 0.0068], ["In", 0.5137, 0.743, 0.9969], ["In", 0.7421, 0.5156, 0.007], ["O", 0.8378, 0.4636, 0.6566], ["O", 0.7654, 0.3316, 0.8962], ["O", 0.3643, 0.7037, 0.748], ["O", 0.9052, 0.0392, 0.6973], ["O", 0.5186, 0.9854, 0.5119], ["O", 0.877, 0.9458, 0.7986], ["O", 0.1923, 0.3292, 0.6943], ["O", 0.5603, 0.7347, 0.4967], ["O", 0.2081, 0.8439, 0.7967], ["O", 0.9757, 0.6454, 0.6337], ["O", 0.5319, 0.9802, 0.6492], ["Hf", 0.1295, 0.5082, 0.7909], ["Hf", 0.9578, 0.8049, 0.801], ["O", 0.5638, 0.4924, 0.8715], ["O", 0.963, 0.7145, 0.5427], ["Hf", 0.311, 0.8542, 0.9341], ["Si", 0.9552, 0.0536, 0.6529], ["Hf", 0.1667, 0.6441, 0.6406], ["Hf", 0.054, 0.7446, 0.9098], ["Hf", 0.1782, 0.9243, 0.5726], ["Si", 0.9317, 0.5532, 0.667], ["O", 0.1321, 0.7231, 0.6992], ["Hf", 0.214, 0.4229, 0.5624], ["Si", 0.8668, 0.9397, 0.9237], ["O", 0.3796, 0.8944, 0.461], ["Si", 0.214, 0.0254, 0.6678], ["O", 0.6031, 0.5164, 0.4845], ["Hf", 0.6844, 0.3993, 0.8508], ["O", 0.4799, 0.7817, 0.6753], ["Hf", 0.1323, 0.4395, 0.8925], ["Hf", 0.5364, 0.912, 0.7076], ["O", 0.8197, 0.5784, 0.8779], ["O", 0.6248, 0.1003, 0.9757], ["O", 0.1216, 0.5998, 0.902], ["O", 0.4381, 0.2834, 0.7309], ["O", 0.2119, 0.2535, 0.8988], ["O", 0.9601, 0.8282, 0.7402], ["Hf", 0.5025, 0.3339, 0.6016], ["O", 0.3961, 0.2378, 0.849], ["O", 0.2499, 0.1663, 0.7775], ["Si", 0.0648, 0.3735, 0.7037], ["O", 0.8492, 0.6873, 0.8107], ["O", 0.9593, 0.2939, 0.6921], ["O", 0.4517, 0.4243, 0.6508], ["O", 0.2612, 0.015, 0.9309], ["O", 0.1898, 0.5362, 0.5227], ["O", 0.9435, 0.0982, 0.5109], ["Si", 0.3975, 0.574, 0.7564], ["O", 0.3317, 0.7095, 0.6273], ["O", 0.5896, 0.1298, 0.8614], ["O", 0.7614, 0.7407, 0.6048], ["O", 0.3396, 0.8604, 0.5632], ["O", 0.8996, 0.1582, 0.6264], ["Hf", 0.7865, 0.6661, 0.9273], ["O", 0.7094, 0.0631, 0.5652], ["O", 0.5986, 0.2958, 0.8107], ["O", 0.0677, 0.7721, 0.8472], ["O", 0.6473, 0.6102, 0.554], ["O", 0.1117, 0.7954, 0.6051], ["Hf", 0.8772, 0.0655, 0.5708], ["O", 0.8611, 0.9054, 0.973], ["O", 0.6174, 0.3086, 0.5484], ["O", 0.0016, 0.5279, 0.8317], ["O", 0.054, 0.4926, 0.6773], ["O", 0.8244, 0.4394, 0.5497], ["O", 0.3632, 0.8812, 0.9896], ["O", 0.1568, 0.6176, 0.4515], ["O", 0.4957, 0.9222, 0.9074], ["O", 0.4668, 0.5501, 0.7967], ["Hf", 0.4202, 0.8541, 0.6186], ["O", 0.45, 0.7327, 0.937], ["Si", 0.9713, 0.8318, 0.5181], ["Hf", 0.127, 0.099, 0.9133], ["O", 0.7033, 0.3223, 0.7119], ["Si", 0.8591, 0.372, 0.9295], ["Hf", 0.0993, 0.1566, 0.5264], ["O", 0.4703, 0.5341, 0.7175], ["O", 0.8738, 0.2843, 0.9661], ["O", 0.7496, 0.0056, 0.9152], ["O", 0.3224, 0.6972, 0.4913], ["O", 0.2762, 0.9629, 0.6288], ["O", 0.4092, 0.3715, 0.9747], ["Hf", 0.4459, 0.6069, 0.6612], ["O", 0.0919, 0.0715, 0.6542], ["O", 0.1008, 0.8807, 0.5201], ["O", 0.1521, 0.8095, 0.951], ["O", 0.4821, 0.7303, 0.861], ["O", 0.3345, 0.4728, 0.4682], ["Hf", 0.4266, 0.5745, 0.8522], ["O", 0.9135, 0.6339, 0.7066], ["O", 0.6439, 0.1496, 0.4738], ["O", 0.2127, 0.4163, 0.9456], ["Hf", 0.8192, 0.9859, 0.7444], ["O", 0.832, 0.2439, 0.5527], ["O", 0.4764, 0.1993, 0.9307], ["Si", 0.3406, 0.1666, 0.5299], ["Hf", 0.589, 0.066, 0.916], ["O", 0.1383, 0.0973, 0.8536], ["O", 0.1657, 0.3799, 0.8325], ["O", 0.2838, 0.5518, 0.6743], ["Hf", 0.2567, 0.8281, 0.7406], ["O", 0.7882, 0.4689, 0.8133], ["Hf", 0.3677, 0.1261, 0.7398], ["Si", 0.5136, 0.1916, 0.8285], ["O", 0.8915, 0.9039, 0.5499], ["O", 0.9466, 0.6821, 0.9533], ["O", 0.6723, 0.654, 0.9763], ["O", 0.7697, 0.6698, 0.49], ["O", 0.1229, 0.1381, 0.9747], ["Hf", 0.3574, 0.3255, 0.9188], ["O", 0.4475, 0.1788, 0.56], ["O", 0.2492, 0.6318, 0.8255], ["O", 0.2565, 0.0592, 0.5365], ["Si", 0.7379, 0.3434, 0.5687], ["O", 0.5806, 0.6137, 0.6268], ["Hf", 0.4353, 0.8302, 0.5129], ["Si", 0.6383, 0.6922, 0.5926], ["Si", 0.8695, 0.566, 0.8323], ["Si", 0.2058, 0.7607, 0.8359], ["O", 0.4925, 0.1258, 0.7869], ["Hf", 0.8041, 0.2938, 0.6655], ["O", 0.6855, 0.8927, 0.7298], ["O", 0.7365, 0.1226, 0.7594], ["O", 0.9827, 0.0101, 0.9159], ["O", 0.257, 0.8026, 0.878], ["O", 0.3748, 0.4101, 0.5751], ["O", 0.8092, 0.4913, 0.9493], ["O", 0.1314, 0.1362, 0.4674], ["O", 0.1574, 0.512, 0.6059], ["Si", 0.5706, 0.1141, 0.6594], ["O", 0.926, 0.8571, 0.4721], ["O", 0.8814, 0.3464, 0.4785], ["Si", 0.2561, 0.577, 0.4836], ["O", 0.3943, 0.9404, 0.74], ["O", 0.3004, 0.118, 0.6855], ["O", 0.6632, 0.767, 0.9071], ["O", 0.2418, 0.2634, 0.5368], ["O", 0.9181, 0.9468, 0.6231], ["Si", 0.532, 0.7865, 0.901], ["Hf", 0.6173, 0.2304, 0.7483], ["O", 0.0605, 0.4132, 0.7506], ["Hf", 0.9235, 0.7788, 0.5974], ["O", 0.0667, 0.0607, 0.5742], ["O", 0.0373, 0.3259, 0.5379], ["O", 0.6998, 0.1475, 0.6588], ["O", 0.8855, 0.8172, 0.9008], ["O", 0.1917, 0.938, 0.7039], ["Hf", 0.5973, 0.1281, 0.5308], ["Hf", 0.2286, 0.2202, 0.8322], ["O", 0.5454, 0.7958, 0.5832], ["O", 0.5414, 0.0985, 0.7092], ["O", 0.4902, 0.2007, 0.6365], ["O", 0.696, 0.346, 0.6145], ["Hf", 0.3422, 0.3997, 0.6994], ["O", 0.3343, 0.4594, 0.8832], ["O", 0.3858, 0.1793, 0.4841], ["Si", 0.6476, 0.6299, 0.5059], ["Si", 0.0155, 0.7087, 0.7251], ["Si", 0.9046, 0.3442, 0.5261], ["O", 0.0631, 0.6633, 0.7688], ["O", 0.2865, 0.4883, 0.7553], ["O", 0.982, 0.3849, 0.9078]]}, "structure_after_r2scan": {"lattice_angstrom": [[11.81, 0.0, 0.0], [0.0, 11.81, 0.0], [0.0, 0.0, 33.418]], "sites_fractional": [["In", 0.9877, 0.0098, 0.4505], ["In", 0.2553, 0.2273, 0.4412], ["In", 0.021, 0.5192, 0.4303], ["In", 0.2623, 0.7666, 0.434], ["In", 0.4865, 0.0181, 0.4482], ["In", 0.7471, 0.2484, 0.4448], ["In", 0.4838, 0.4968, 0.4382], ["In", 0.7698, 0.7633, 0.442], ["P", 0.1331, 0.3645, 0.3983], ["P", 0.3807, 0.122, 0.3924], ["P", 0.1157, 0.8875, 0.4002], ["P", 0.3845, 0.6345, 0.3919], ["P", 0.6238, 0.373, 0.3991], ["P", 0.8722, 0.1252, 0.4001], ["P", 0.6287, 0.8861, 0.4041], ["P", 0.8765, 0.6304, 0.3939], ["In", 0.9982, 0.2468, 0.3544], ["In", 0.2465, 0.9974, 0.3531], ["In", 0.0069, 0.7573, 0.3528], ["In", 0.2538, 0.502, 0.3535], ["In", 0.5044, 0.2528, 0.3522], ["In", 0.7496, 0.0005, 0.355], ["In", 0.514, 0.7625, 0.3537], ["In", 0.7474, 0.4975, 0.3536], ["P", 0.125, 0.125, 0.3092], ["P", 0.375, 0.375, 0.3092], ["P", 0.125, 0.625, 0.3092], ["P", 0.375, 0.875, 0.3092], ["P", 0.625, 0.125, 0.3092], ["P", 0.875, 0.375, 0.3092], ["P", 0.625, 0.625, 0.3092], ["P", 0.875, 0.875, 0.3092], ["In", 0.0, 0.0, 0.265], ["In", 0.25, 0.25, 0.265], ["In", 0.0, 0.5, 0.265], ["In", 0.25, 0.75, 0.265], ["In", 0.5, 0.0, 0.265], ["In", 0.75, 0.25, 0.265], ["In", 0.5, 0.5, 0.265], ["In", 0.75, 0.75, 0.265], ["P", 0.125, 0.375, 0.2209], ["P", 0.375, 0.125, 0.2209], ["P", 0.125, 0.875, 0.2209], ["P", 0.375, 0.625, 0.2209], ["P", 0.625, 0.375, 0.2209], ["P", 0.875, 0.125, 0.2209], ["P", 0.625, 0.875, 0.2209], ["P", 0.875, 0.625, 0.2209], ["In", 0.0, 0.25, 0.1767], ["In", 0.25, 0.0, 0.1767], ["In", 0.0, 0.75, 0.1767], ["In", 0.25, 0.5, 0.1767], ["In", 0.5, 0.25, 0.1767], ["In", 0.75, 0.0, 0.1767], ["In", 0.5, 0.75, 0.1767], ["In", 0.75, 0.5, 0.1767], ["P", 0.125, 0.125, 0.1325], ["P", 0.375, 0.375, 0.1325], ["P", 0.125, 0.625, 0.1325], ["P", 0.375, 0.875, 0.1325], ["P", 0.625, 0.125, 0.1325], ["P", 0.875, 0.375, 0.1325], ["P", 0.625, 0.625, 0.1325], ["P", 0.875, 0.875, 0.1325], ["In", 0.9988, 0.0006, 0.0902], ["In", 0.2488, 0.2518, 0.0885], ["In", 0.0, 0.5022, 0.0894], ["In", 0.25, 0.7481, 0.0855], ["In", 0.4955, 0.0019, 0.0878], ["In", 0.7475, 0.2545, 0.0887], ["In", 0.4975, 0.4991, 0.0864], ["In", 0.7445, 0.7534, 0.0896], ["P", 0.1219, 0.3757, 0.0448], ["P", 0.3754, 0.1321, 0.0433], ["P", 0.1216, 0.8838, 0.0435], ["P", 0.372, 0.6191, 0.0385], ["P", 0.6203, 0.3681, 0.0414], ["P", 0.8737, 0.1257, 0.0479], ["P", 0.6151, 0.8709, 0.0444], ["P", 0.8739, 0.6303, 0.0483], ["In", 0.0042, 0.2402, 0.0031], ["In", 0.2457, 0.0147, 1.0], ["In", 0.9664, 0.7881, 0.0055], ["In", 0.268, 0.4637, 0.9983], ["In", 0.5058, 0.2345, 0.9935], ["In", 0.7351, 0.0129, 0.0076], ["In", 0.499, 0.7486, 0.9951], ["In", 0.7365, 0.5148, 0.0063], ["O", 0.827, 0.4425, 0.654], ["O", 0.7506, 0.3098, 0.9032], ["O", 0.3502, 0.684, 0.7473], ["O", 0.8933, 0.0152, 0.6969], ["O", 0.5103, 0.9703, 0.5119], ["O", 0.8714, 0.9236, 0.7971], ["O", 0.1825, 0.3097, 0.6926], ["O", 0.5664, 0.7285, 0.4934], ["O", 0.1772, 0.8216, 0.7933], ["O", 0.9612, 0.6286, 0.633], ["O", 0.5196, 0.9573, 0.6479], ["Hf", 0.1243, 0.4866, 0.7891], ["Hf", 0.9617, 0.7888, 0.8001], ["O", 0.5461, 0.455, 0.8715], ["O", 0.9464, 0.6988, 0.5411], ["Hf", 0.2938, 0.8427, 0.9293], ["Si", 0.9424, 0.0331, 0.6527], ["Hf", 0.154, 0.6255, 0.6389], ["Hf", 0.0279, 0.7124, 0.9099], ["Hf", 0.1664, 0.9071, 0.5707], ["Si", 0.9201, 0.5322, 0.6653], ["O", 0.1188, 0.6964, 0.6982], ["Hf", 0.1951, 0.4033, 0.5606], ["Si", 0.8586, 0.9447, 0.926], ["O", 0.3724, 0.8796, 0.4622], ["Si", 0.2015, 0.0046, 0.666], ["O", 0.5786, 0.5025, 0.4877], ["Hf", 0.6677, 0.3584, 0.8549], ["O", 0.4647, 0.7604, 0.6735], ["Hf", 0.1189, 0.4235, 0.89], ["Hf", 0.5219, 0.8883, 0.7068], ["O", 0.8779, 0.6085, 0.8855], ["O", 0.6146, 0.099, 0.9741], ["O", 0.1226, 0.5813, 0.9042], ["O", 0.4277, 0.2596, 0.7289], ["O", 0.2008, 0.2453, 0.8965], ["O", 0.9507, 0.8032, 0.7388], ["Hf", 0.4868, 0.311, 0.6007], ["O", 0.3863, 0.2241, 0.8456], ["O", 0.2382, 0.1453, 0.7762], ["Si", 0.0549, 0.3538, 0.702], ["O", 0.8561, 0.6671, 0.8115], ["O", 0.9489, 0.2738, 0.6914], ["O", 0.4426, 0.4028, 0.6501], ["O", 0.2505, 0.0051, 0.9303], ["O", 0.186, 0.5127, 0.5191], ["O", 0.9331, 0.0845, 0.5098], ["Si", 0.388, 0.555, 0.755], ["O", 0.3174, 0.6914, 0.6251], ["O", 0.5922, 0.1572, 0.8621], ["O", 0.7462, 0.7308, 0.606], ["O", 0.3272, 0.8434, 0.5613], ["O", 0.886, 0.1384, 0.6268], ["Hf", 0.7757, 0.6703, 0.9306], ["O", 0.6984, 0.0473, 0.5645], ["O", 0.5871, 0.2848, 0.8035], ["O", 0.0643, 0.7538, 0.8499], ["O", 0.6509, 0.6042, 0.5513], ["O", 0.0971, 0.7798, 0.6032], ["Hf", 0.8664, 0.0489, 0.5702], ["O", 0.8526, 0.9108, 0.9751], ["O", 0.6055, 0.2932, 0.5485], ["O", 0.0044, 0.5039, 0.8339], ["O", 0.0428, 0.4709, 0.6744], ["O", 0.8121, 0.4227, 0.5514], ["O", 0.3565, 0.8731, 0.9848], ["O", 0.1584, 0.6129, 0.4512], ["O", 0.4991, 0.9194, 0.9007], ["O", 0.4576, 0.5319, 0.7951], ["Hf", 0.4061, 0.8356, 0.6166], ["O", 0.4424, 0.7318, 0.9333], ["Si", 0.9574, 0.8169, 0.5168], ["Hf", 0.118, 0.0946, 0.9134], ["O", 0.6972, 0.3061, 0.7122], ["Si", 0.8453, 0.3703, 0.932], ["Hf", 0.0893, 0.1418, 0.525], ["O", 0.4577, 0.517, 0.7152], ["O", 0.8654, 0.3088, 0.9745], ["O", 0.7382, 0.0037, 0.9157], ["O", 0.3304, 0.6731, 0.4918], ["O", 0.2649, 0.9472, 0.6262], ["O", 0.4047, 0.3733, 0.9727], ["Hf", 0.4323, 0.5867, 0.6584], ["O", 0.0791, 0.0524, 0.6534], ["O", 0.0874, 0.8646, 0.5184], ["O", 0.1383, 0.7967, 0.9434], ["O", 0.4819, 0.7103, 0.8582], ["O", 0.3257, 0.4528, 0.4625], ["Hf", 0.4197, 0.557, 0.8507], ["O", 0.9012, 0.6069, 0.7062], ["O", 0.6361, 0.1378, 0.4737], ["O", 0.2021, 0.3991, 0.9452], ["Hf", 0.8064, 0.9608, 0.7437], ["O", 0.8209, 0.2275, 0.554], ["O", 0.4607, 0.1911, 0.93], ["Si", 0.3304, 0.1506, 0.5282], ["Hf", 0.5811, 0.0661, 0.9144], ["O", 0.1335, 0.0773, 0.8542], ["O", 0.1584, 0.3589, 0.8297], ["O", 0.2719, 0.5293, 0.6709], ["Hf", 0.2404, 0.805, 0.7386], ["O", 0.7802, 0.4628, 0.8347], ["Hf", 0.3571, 0.1026, 0.7397], ["Si", 0.5052, 0.1845, 0.8252], ["O", 0.8788, 0.8881, 0.549], ["O", 0.9307, 0.6781, 0.9593], ["O", 0.6638, 0.6602, 0.9784], ["O", 0.7621, 0.6358, 0.4818], ["O", 0.1218, 0.1383, 0.9744], ["Hf", 0.346, 0.3209, 0.9184], ["O", 0.435, 0.1633, 0.5591], ["O", 0.2431, 0.6174, 0.8247], ["O", 0.2447, 0.0453, 0.5359], ["Si", 0.7254, 0.3262, 0.5697], ["O", 0.5629, 0.597, 0.6217], ["Hf", 0.4344, 0.8119, 0.5132], ["Si", 0.6274, 0.6797, 0.5904], ["Si", 0.8785, 0.5581, 0.8401], ["Si", 0.1993, 0.7464, 0.8351], ["O", 0.4843, 0.1029, 0.7873], ["Hf", 0.7931, 0.2742, 0.6652], ["O", 0.6713, 0.8695, 0.7284], ["O", 0.7245, 0.0986, 0.7574], ["O", 0.9646, 0.0282, 0.9184], ["O", 0.2716, 0.8038, 0.87], ["O", 0.3533, 0.3849, 0.577], ["O", 0.7843, 0.4932, 0.9446], ["O", 0.1228, 0.1273, 0.4659], ["O", 0.139, 0.501, 0.6018], ["Si", 0.5565, 0.0908, 0.6588], ["O", 0.9114, 0.8444, 0.4712], ["O", 0.8712, 0.3294, 0.4805], ["Si", 0.2566, 0.5595, 0.4817], ["O", 0.3781, 0.9176, 0.7393], ["O", 0.286, 0.0948, 0.686], ["O", 0.6559, 0.7555, 0.9031], ["O", 0.2327, 0.2503, 0.5306], ["O", 0.9057, 0.9285, 0.6222], ["Si", 0.525, 0.7807, 0.8968], ["Hf", 0.6076, 0.2088, 0.7452], ["O", 0.0517, 0.3948, 0.7488], ["Hf", 0.9103, 0.7618, 0.5965], ["O", 0.0549, 0.0443, 0.5728], ["O", 0.0264, 0.3102, 0.54], ["O", 0.6849, 0.128, 0.6602], ["O", 0.8789, 0.8227, 0.9048], ["O", 0.1802, 0.9079, 0.6989], ["Hf", 0.5874, 0.113, 0.5299], ["Hf", 0.2197, 0.2003, 0.8309], ["O", 0.5313, 0.7799, 0.5794], ["O", 0.5265, 0.0729, 0.7084], ["O", 0.4761, 0.1778, 0.6359], ["O", 0.682, 0.324, 0.6152], ["Hf", 0.3333, 0.3784, 0.6982], ["O", 0.3183, 0.4497, 0.8812], ["O", 0.3798, 0.1593, 0.483], ["Si", 0.6418, 0.6146, 0.5032], ["Si", 0.0029, 0.6819, 0.7246], ["Si", 0.8931, 0.3286, 0.5277], ["O", 0.0531, 0.637, 0.7678], ["O", 0.2782, 0.4679, 0.7537], ["O", 0.9663, 0.3765, 0.9085]]}, "definitions": "The barrier for holes is the channel's valence edge less the insulator's, and that for electrons is the insulator's conduction edge less the channel's. By our own rule, the glass's valence edge passes over one filled level for every 20 anions, which in oxides usually puts it 0.2 to 0.7 eV under the highest, and with nitrogen can put it further. Its conduction edge passes over up to as many empty levels that are spread over fewer than ten atoms.", "run_times": ["r²SCAN and HSE06 on the channel's crystal in our DFT code (8 atoms): 28 s on 16 vCPUs (AMD EPYC).", "melt, quench and vibrations of the glass with PET-MAD, 6 runs (105 atoms): 1,187 to 1,259 s each on 4 vCPUs (Intel Xeon).", "r²SCAN relaxation of the glass in our DFT code, 6 runs (105 atoms): 178 to 429 s each on 16 vCPUs (AMD EPYC, Intel Xeon).", "levels of the glass in our DFT code, once with HSE06 and twice with dielectric-dependent PBE0, 6 runs (105 atoms): 356 to 573 s each on 16 vCPUs (AMD EPYC, Intel Xeon).", "melt and quench of the insulator on the channel with PET-MAD, 10 runs (250 atoms): 572 to 1,605 s each on 16 vCPUs (AMD EPYC, Intel Xeon).", "r²SCAN relaxation of the stack in our DFT code, 10 runs (250 atoms): 247 to 760 s each on 16 vCPUs (AMD EPYC, Intel Xeon)."]}